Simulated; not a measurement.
{"material": "amorphous In₃₈Al₂₉Sn₁₇Ga₁₆ oxide", "nominal_atomic_percent": {"Al": 11.22, "Ga": 6.19, "In": 14.7, "O": 61.32, "Sn": 6.58}, "how_its_cells_were_made": "The learned potential PET-MAD-S 1.6 cooled 6 melts of about 100 atoms (starting temperature 3200 to 3800 K) at 70 to 83 K/ps, with its pressure corrected to DFT's, to 45% of their starting temperature, and then to 300 K in a few ps. VASP, in r²SCAN+rVV10 without spin, then relaxed each glass's atoms and volume at 0 K. Springs kept the hot anions from pairing. So fast a quench leaves more disorder than a real glass has, and the composition may really crystallise or unmix.", "cell": "Number 3 of 6. One cell's values scatter about the glass's.", "atoms_in_the_cell": {"Al": 12, "Ga": 6, "In": 14, "O": 62, "Sn": 7}, "structure": {"method": "A learned potential's quench, last relaxed in r²SCAN+rVV10 by our DFT code.", "cubic_cell_side_angstrom": 10.554, "positions_angstrom": {"Al": [[8.28, 6.09, 0.58], [0.14, 8.89, 6.99], [7.56, 1.78, 3.5], [0.44, 3.71, 8.11], [7.93, 0.19, 5.86], [5.14, 3.7, 0.49], [4.31, 2.16, 2.75], [7.59, 8.89, 3.11], [3.98, 1.26, 10.52], [3.62, 4.48, 8.64], [3.3, 7.7, 7.32], [8.58, 8.41, 9.57]], "Ga": [[8.58, 3.53, 6.01], [8.44, 2.97, 0.71], [5.49, 7.7, 1.67], [1.07, 6.47, 8.99], [9.4, 6.71, 4.63], [3.41, 6.46, 0.18]], "In": [[9.8, 0.98, 8.61], [5.22, 10.33, 4.56], [0.27, 7.84, 1.76], [8.56, 6.07, 7.62], [1.69, 3.21, 0.39], [6.89, 0.16, 0.22], [5.74, 6.86, 8.94], [0.13, 1.2, 5.16], [2.62, 0.5, 7.15], [1.81, 3.91, 5.5], [1.91, 7.95, 4.8], [6.67, 4.84, 3.26], [6.68, 2.78, 8.62], [5.15, 2.96, 5.73]], "O": [[1.91, 8.54, 2.84], [6.91, 6.29, 1.73], [6.91, 3.92, 5.15], [0.91, 10.05, 0.81], [3.57, 3.38, 4.3], [9.29, 5.29, 5.76], [6.81, 9.05, 1.48], [0.15, 3.37, 4.34], [10.33, 5.29, 8.55], [3.67, 0.56, 3.54], [7.45, 10.42, 4.1], [7.92, 4.07, 7.68], [3.91, 6.25, 8.0], [2.09, 4.15, 7.55], [10.46, 7.91, 5.43], [9.54, 10.37, 6.54], [1.9, 1.88, 5.89], [5.12, 5.78, 4.3], [8.15, 3.44, 2.78], [0.75, 10.0, 8.42], [9.3, 9.12, 2.58], [3.72, 3.06, 10.07], [8.25, 1.84, 9.73], [6.59, 6.72, 7.0], [5.8, 1.87, 3.87], [4.8, 3.99, 2.22], [3.55, 10.11, 0.71], [7.97, 1.15, 1.83], [4.72, 7.8, 10.5], [8.56, 1.79, 5.01], [3.92, 8.02, 5.71], [5.47, 0.93, 9.39], [9.31, 4.68, 0.82], [2.75, 1.87, 1.63], [7.13, 1.07, 7.21], [7.68, 6.61, 9.55], [10.25, 2.38, 1.38], [6.83, 3.73, 0.06], [1.57, 9.7, 5.95], [0.54, 2.55, 9.39], [9.46, 8.01, 8.07], [10.07, 6.19, 2.99], [6.87, 9.1, 9.07], [1.56, 7.57, 7.57], [4.59, 0.78, 6.4], [0.52, 0.53, 3.23], [7.73, 7.43, 4.26], [4.88, 3.53, 7.69], [2.15, 5.84, 4.65], [6.44, 9.35, 6.12], [5.25, 1.76, 1.18], [4.79, 5.21, 10.08], [3.82, 6.65, 1.98], [2.78, 0.86, 9.2], [9.46, 7.41, 0.32], [10.07, 2.68, 6.99], [2.22, 5.22, 9.87], [5.59, 8.49, 3.53], [9.01, 10.06, 10.31], [1.7, 4.55, 2.06], [3.83, 9.17, 8.19], [1.78, 7.66, 10.36]], "Sn": [[9.8, 0.3, 1.62], [3.41, 5.18, 3.24], [2.22, 9.58, 9.8], [5.71, 10.22, 7.82], [5.87, 7.38, 5.28], [2.27, 10.51, 2.32], [10.28, 4.18, 2.61]]}}, "density": {"method": "The volume that VASP's r²SCAN+rVV10 gave after the learned potential's quench.", "known_error": "It was 4% from the measured density (root mean square) in 45 oxide glasses and dense films.", "g_per_cm3": 5.89}, "thermal_conductivity": {"method": "Calculated by the harmonic theory of Allen and Feldman, in r²SCAN+rVV10 without spin, by our plane-wave PAW DFT code. That relaxed the cell's atoms again at its volume, to 0.003 eV/Å, and found its force constants by perturbation theory, at 500 eV and Γ. They were interpolated to 4×4×4 wavevectors, with the long-ranged forces of the Born charges. A mode's diffusivity sums its couplings to the others by the heat flux, and we gave that sum's delta function a Gaussian's standard deviation of 1.2 meV, which is four spacings of the lower half of the modes. The modes have Bose–Einstein statistics, and the structure is frozen at every temperature. Anharmonicity, the long free paths of sound waves, any electrons' heat and a film's interfaces are left out.", "known_error": "It usually reads low, and it failed its check on films. For about 55 bulk oxide glasses at room temperature, it gave a median 0.8 of the measured value, and 0.65 to 1.1 for eight in ten. About a quarter of those were measured as diffusivities, which we multiplied by our own heat capacities. For 19 oxide and nitride films the median was 0.8 too, but that range was 0.5 to 1.6, and it predicted the changes between one laboratory's films no better than assuming none. In–Zn and In–Ga–Zn oxides read 0.45 to 0.75, and no oxide of Hf or Zr could be checked. Other temperatures are nearly unchecked, and the cold values can be much lower still, as Si₃N₄'s was at 100 K.", "at_300_k_w_per_m_k": 0.887, "along_x_y_and_z_at_300_k_w_per_m_k": [0.877, 0.872, 0.913], "by_temperature_w_per_m_k": {"100 K": 0.427, "150 K": 0.602, "200 K": 0.73, "250 K": 0.822, "300 K": 0.887, "400 K": 0.969, "500 K": 1.01, "600 K": 1.04}}, "dielectric_response": {"method": "Perturbation theory in r²SCAN+rVV10 by our DFT code, on a shifted 2×2×2 mesh, with the ions' part from the harmonic modes at Γ. One soft mode can dominate that part in a cell.", "known_error": "These weren't themselves checked against measurements. In 356 oxide cells both constants were a median 2% above those of a method in VASP, whose static constant erred by about 25% against measured oxides. That one was 1.6 to 1.8 times too high for five of nine films with much La or Zr, and only 0.4 to 0.6 of the four highest measured constants, those of Nb₂O₅, SrTa₂O₆, LaLuO₃ and a bismuth borate.", "electronic_dielectric_constant": 3.91, "static_dielectric_constant": 13.6, "mean_born_charges_e": {"Al": 2.92, "Ga": 3.05, "In": 3.3, "O": -2.06, "Sn": 4.03}}, "run_times": ["r²SCAN+rVV10 relaxation, perturbation theory with a field and Allen–Feldman sums in our DFT code (101 atoms): 443 s on 16 vCPUs (AMD EPYC)."]}